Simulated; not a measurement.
{"material": "amorphous Zr₇₅Lu₁₆Y₉ oxide", "family": "amorphous high-κ oxides", "design": {"base": "Zr", "second": "Lu", "second_percent": 16, "third": "Y", "third_percent": 9, "fourth": null, "fourth_percent": 0, "nitrogen": 0}, "nominal_atomic_percent": {"Lu": 5.57, "O": 65.22, "Y": 3.13, "Zr": 26.09}, "method": "One cell of this glass, which learned potentials quenched from the melt and DFT then relaxed. One cell's values scatter about the glass's. Springs kept the hot anions from pairing. So fast a quench leaves more disorder than a real glass has, and the composition may really crystallise or unmix. VASP then calculated the cells in r²SCAN+rVV10 at one k-point, without spin. A cell counts as relaxed if no force is over 0.15 eV/Å. A learned potential proposes how the ions follow a strain or a field, and directions in which it slides are pinned. That can leave one cell's modulus a fifth too high. The moduli are Voigt's averages, an upper bound. Neighbours are counted within 1.32 times the cation's usual distance to its three nearest anions, and their means are over the cations. The mean bond length averages each kind of bond's median. The formation energy is from the elements' crystals and molecules, whose runs had their own cutoff and k-meshes, with no correction. The electrons' responses are plain r²SCAN's. The spectrum is of independent electrons on a finer mesh, with the empty bands raised by HSE06's shift. Tauc's line is fitted where α is 30,000 to 200,000 per cm, and no gap is given where it ends well below the cells' lowest transitions. The index is at 633 nm, from ε∞ in a finite field, with that spectrum's dispersion.", "check_against_measurements": {"summary": "Against measurements on dense films and bulk glasses of oxides and oxynitrides, this method's mean error, and its root-mean-square error in a change, were: density 1% low and 5% (45 cases); Young's modulus 18% low and 21% (29 cases); index 1% high and 3% (34 cases); dielectric constant κ 3% low and 37% (76 cases); Tauc gap 13% low and 23% (31 cases, and 1 with no value). Over amorphous materials of all sorts, they were 1% high and 2% for 50 bond lengths, and 1% high and 13% for 53 coordination numbers. No formation energy or thermal conductivity was compared.", "properties": {"density": {"bar": "met", "least_change_taken_as_resolved": "12%"}, "Young's modulus": {"bar": "missed, with an error in a change of 21% (23% among films), against a bar of 11% and 64% for predicting no change", "least_change_taken_as_resolved": "26%"}, "refractive index": {"bar": "missed, with an error in a change of 4.1% among films, against a bar of 3.5% and 19% for predicting no change", "least_change_taken_as_resolved": "7%"}, "dielectric constant κ": {"bar": "missed, with an error in a change of 37% (45% among films), against a bar of 15% and 90% for predicting no change", "least_change_taken_as_resolved": "57%"}, "Tauc gap": {"bar": "missed, with an error in a change of 23%, against a bar of 9% and 39% for predicting no change", "least_change_taken_as_resolved": "26%"}, "mean bond length": {"bar": "missed, with an error in a change of 2.7% among films, against a bar of 2% and 22% for predicting no change", "least_change_taken_as_resolved": "4%"}, "mean coordination number": {"bar": "missed, with an error in a change of 13% (15% among films), against a bar of 10% and 69% for predicting no change", "least_change_taken_as_resolved": "17%"}}}, "known_limit": "In the comparison with measurements, five of nine films with much La or Zr had a calculated κ of 1.6 to 1.8 times the measured one, though two of LaLuO₃ had a third too little. So a rise in κ that comes from adding either may not be real.", "atoms_in_the_cell": {"Lu": 5, "O": 64, "Y": 3, "Zr": 26}, "density_g_per_cm3": 6.177, "youngs_modulus_gpa": 152.425, "mean_coordination": 6.647, "mean_bond_length_angstrom": 2.179, "formation_energy_ev_per_atom": -3.707, "bulk_modulus_gpa": 142.96, "shear_modulus_gpa": 57.636, "failures": [], "structure_from_the_learned_potential": {"cubic_cell_side_angstrom": 10.693, "positions_angstrom": {"Lu": [[7.646, 8.443, 9.276], [10.408, 2.875, 8.317], [8.903, 3.969, 5.731], [3.163, 4.147, 2.562], [9.422, 0.101, 6.474]], "O": [[6.402, 8.778, 3.04], [3.221, 9.57, 8.4], [3.474, 3.902, 8.735], [6.766, 10.619, 10.501], [0.749, 8.812, 0.054], [5.125, 3.309, 3.162], [6.647, 3.626, 9.294], [7.291, 0.482, 5.433], [3.293, 8.862, 0.292], [7.393, 3.269, 4.331], [2.781, 1.864, 2.659], [0.777, 10.08, 5.436], [0.316, 6.639, 9.371], [0.636, 9.085, 8.009], [8.644, 2.21, 7.312], [8.809, 10.117, 3.01], [3.058, 1.472, 7.958], [8.497, 6.616, 10.076], [3.186, 8.231, 5.34], [7.956, 7.407, 1.936], [0.571, 6.519, 5.229], [5.788, 8.76, 8.206], [6.313, 8.192, 5.359], [8.748, 10.173, 8.434], [6.599, 5.12, 1.1], [2.023, 6.675, 7.482], [5.675, 0.767, 8.458], [5.113, 2.761, 6.247], [10.14, 7.609, 2.919], [6.338, 5.876, 3.662], [9.49, 5.096, 1.66], [1.33, 3.983, 7.309], [1.787, 8.854, 2.652], [4.122, 10.461, 2.773], [7.01, 5.035, 6.464], [4.579, 5.898, 6.192], [2.245, 5.992, 3.379], [9.601, 4.945, 7.492], [8.702, 2.668, 2.127], [4.006, 3.134, 0.647], [2.986, 6.427, 9.972], [4.124, 5.752, 1.399], [2.023, 1.741, 5.597], [9.226, 3.924, 9.877], [8.108, 7.239, 7.522], [0.958, 3.61, 2.282], [4.047, 0.679, 0.254], [0.618, 0.46, 2.647], [0.058, 3.878, 4.579], [6.622, 0.805, 2.325], [0.946, 6.223, 1.27], [8.807, 5.694, 4.176], [3.294, 4.233, 4.905], [0.409, 0.859, 7.84], [4.196, 7.688, 2.888], [9.277, 8.71, 5.299], [4.137, 10.586, 5.757], [1.507, 0.71, 10.544], [9.646, 1.475, 10.273], [6.017, 8.355, 0.309], [6.103, 6.219, 8.912], [1.169, 3.409, 10.054], [9.022, 9.166, 0.214], [9.798, 1.458, 4.722]], "Y": [[4.971, 4.824, 10.136], [10.314, 7.167, 7.062], [7.552, 1.669, 9.31]], "Zr": [[0.943, 2.126, 3.915], [2.656, 7.23, 1.559], [6.062, 7.043, 7.028], [1.699, 5.203, 8.969], [10.447, 10.372, 9.671], [4.763, 1.629, 2.065], [2.103, 10.573, 6.894], [5.64, 0.861, 6.534], [0.187, 5.586, 3.339], [7.751, 4.567, 2.6], [9.89, 7.199, 0.682], [2.886, 2.129, 9.904], [5.565, 4.409, 5.051], [10.18, 3.234, 0.799], [2.61, 6.392, 5.467], [3.032, 3.13, 6.688], [7.926, 5.159, 8.743], [4.925, 9.798, 9.764], [4.659, 9.099, 4.254], [7.999, 7.678, 4.073], [8.059, 1.33, 3.687], [5.833, 6.942, 1.869], [2.332, 10.499, 1.577], [7.427, 9.663, 1.486], [0.034, 9.41, 3.681], [2.039, 8.153, 9.25]]}}, "structure_relaxed_by_dft": {"cubic_cell_side_angstrom": 10.685, "positions_angstrom": {"Lu": [[7.625, 8.434, 9.26], [10.429, 2.886, 8.296], [8.887, 3.972, 5.729], [3.161, 4.149, 2.551], [9.425, 0.09, 6.471]], "O": [[6.394, 8.756, 3.039], [3.208, 9.579, 8.393], [3.466, 3.92, 8.731], [6.77, 10.614, 10.496], [0.781, 8.838, 0.095], [5.151, 3.321, 3.123], [6.619, 3.627, 9.268], [7.286, 0.477, 5.439], [3.302, 8.868, 0.288], [7.379, 3.248, 4.331], [2.789, 1.863, 2.694], [0.816, 10.049, 5.425], [0.314, 6.665, 9.393], [0.606, 9.083, 8.025], [8.648, 2.224, 7.294], [8.801, 10.089, 3.009], [3.06, 1.488, 7.955], [8.493, 6.595, 10.053], [3.242, 8.159, 5.352], [7.946, 7.402, 1.928], [0.563, 6.52, 5.224], [5.765, 8.78, 8.175], [6.311, 8.166, 5.353], [8.722, 10.202, 8.447], [6.597, 5.121, 1.082], [1.999, 6.698, 7.491], [5.654, 0.799, 8.488], [5.118, 2.72, 6.22], [10.127, 7.595, 2.918], [6.323, 5.865, 3.657], [9.472, 5.09, 1.645], [1.353, 4.009, 7.281], [1.793, 8.852, 2.663], [4.113, 10.444, 2.767], [7.001, 5.033, 6.448], [4.547, 5.803, 6.248], [2.246, 5.997, 3.383], [9.617, 4.953, 7.489], [8.69, 2.66, 2.129], [3.993, 3.148, 0.643], [2.98, 6.441, 9.966], [4.121, 5.761, 1.389], [2.026, 1.751, 5.608], [9.187, 3.891, 9.854], [8.088, 7.228, 7.49], [0.956, 3.603, 2.269], [4.036, 0.69, 0.257], [0.615, 0.459, 2.635], [0.067, 3.871, 4.578], [6.609, 0.785, 2.343], [0.946, 6.211, 1.287], [8.79, 5.68, 4.159], [3.298, 4.204, 4.869], [0.411, 0.862, 7.833], [4.183, 7.695, 2.873], [9.282, 8.706, 5.305], [4.124, 10.564, 5.753], [1.504, 0.727, 10.529], [9.643, 1.468, 10.292], [6.012, 8.348, 0.297], [6.101, 6.248, 8.912], [1.155, 3.419, 10.036], [9.023, 9.142, 0.212], [9.805, 1.431, 4.708]], "Y": [[4.966, 4.842, 10.128], [10.291, 7.182, 7.05], [7.564, 1.676, 9.302]], "Zr": [[0.961, 2.121, 3.912], [2.646, 7.244, 1.56], [6.028, 7.021, 7.013], [1.694, 5.226, 8.96], [10.444, 10.369, 9.677], [4.755, 1.617, 2.058], [2.11, 10.575, 6.884], [5.638, 0.824, 6.557], [0.183, 5.582, 3.332], [7.724, 4.55, 2.588], [9.882, 7.177, 0.675], [2.886, 2.144, 9.891], [5.56, 4.374, 5.032], [10.165, 3.23, 0.796], [2.599, 6.344, 5.471], [3.061, 3.141, 6.691], [7.917, 5.153, 8.727], [4.917, 9.802, 9.762], [4.661, 9.087, 4.251], [8.001, 7.671, 4.064], [8.053, 1.317, 3.686], [5.82, 6.939, 1.871], [2.321, 10.491, 1.563], [7.425, 9.643, 1.482], [0.04, 9.396, 3.68], [2.037, 8.16, 9.249]]}}, "run_times": ["melt and quench on the learned potential PET-MAD-S 1.6 (with VASP's single points, to correct its pressure), 6 runs (98 to 103 atoms): 7,264 to 11,682 s each on 4 vCPUs (AMD EPYC).", "r²SCAN+rVV10 relaxation in VASP, 6 runs (98 to 103 atoms): 405 to 1,722 s each on 16 vCPUs (AMD EPYC, Intel Xeon).", "r²SCAN response to a field in VASP, 4 runs (98 to 103 atoms): 1,251 to 2,973 s each on 16 vCPUs (AMD EPYC, Intel Xeon).", "r²SCAN+rVV10 force constants in VASP, 4 runs (98 to 103 atoms): 623 to 957 s each on 16 vCPUs (AMD EPYC, Intel Xeon).", "r²SCAN+rVV10 elastic constants in VASP, 6 runs (98 to 103 atoms): 1,071 to 1,890 s each on 16 vCPUs (AMD EPYC, Intel Xeon).", "HSE06 levels in VASP, 4 runs (98 to 103 atoms): 281 to 593 s each on 16 vCPUs (AMD EPYC, Intel Xeon).", "r²SCAN optical spectrum in VASP, 4 runs (98 to 103 atoms): 918 to 1,207 s each on 16 vCPUs (AMD EPYC, Intel Xeon)."]}